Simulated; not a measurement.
{"material": "RuAl(110) on Sr-ended SrHfO₃(010) (orthorhombic perovskite structure)", "family": "metal films on oxides and halides", "design": {"metal": "RuAl(110)", "substrate": "SrHfO3(010):Sr"}, "interface": "RuAl(110) on Sr-ended SrHfO₃(010) (orthorhombic perovskite structure)", "metal_structure": "caesium chloride", "model": "A clean film on a clean face, at 0 K. It is strained to a common cell with at least six of its atoms to a layer, and never to a smaller one or a multiple of that, even where the two lattices match, so it usually meets the face at many different sites. The work of adhesion is the work to part them, or twice the metal's surface energy if that is less. The contact angle follows from it by the Young–Dupré equation.", "method": "r²SCAN+rVV10 with PAW at 450 eV, in the DFT code. The learned potential PET-MAD searched for the face's reconstruction and the film's placing, and DFT relaxed the lowest that it found, with the ceramic's lower half held and the film's outer layers rigid. There is no dipole correction. Each material's crystal and surface energy, and an insulator's band edges, were calculated once beforehand, and aren't among this design's timed runs.", "check_against_measurements": {"summary": "The work of adhesion was compared with published wetting, mostly read at second hand (Harding 1970, Ogino 1973, Li 1992, Gladkikh 2015, and others). Nearly all is of liquid drops, whose works were divided by 0.78, the median ratio of the liquids' measured tensions to the calculated surface energies. On 46 pairs, changes were 0.73 J/m² off, against 0.84 for predicting none, but changes of substrate alone were no better than predicting none, and Fe, Co and Ni on silica came out about 1 J/m² too low. So the least change is supported only for a change of metal. A single contact angle, fitted to all pairs, does better, at 0.60. Pairs that reacted in the laboratory were left out, though some are allowed here, such as Ti on MgO. The angle was not scored, and the height and the barrier are unchecked. Three pairs that were found later, on Y₂O₃ and BaTiO₃, were missed by 0.4 to 0.6 J/m², and leave those figures nearly as they are. Only 16 of the listed crystals were compared, so the rest are unchecked, as are films of Sb, Bi and compounds.", "properties": {"work of adhesion": {"bar": "missed, with an error in a change of 0.73 J/m² where at most 0.45 was allowed, and 73% of signs right where 80% were needed", "least_change_taken_as_resolved": "0.8 J/m²"}}, "failed": {"a work of adhesion's change between two substrates": "an error in a change of 0.68 J/m², against a bar of 0.45 and 0.60 for predicting no change"}}, "warnings": ["This face's ending names its highest atoms, or an ionic crystal's highest cation, which needn't make up its whole outer plane.", "The film is perfectly ordered, and none of its elements is let gather at a face. Its contact angle is only formal."], "work_of_adhesion_J_per_m2": 1.0, "work_to_part_J_per_m2": 1.0, "work_to_part_before_sides_relax_J_per_m2": 1.58, "work_to_part_by_PET_MAD_J_per_m2": 0.71, "given_back_as_sides_relax_J_per_m2": {"film": 0.41, "ceramic": 0.16}, "contact_angle_degrees": 129, "metal_surface_energy_J_per_m2": 2.7, "ceramic_surface_energy_mean_of_both_faces_J_per_m2": 1.52, "first_layer_above_highest_ceramic_atom_angstrom": 2.43, "first_layer_to_nearest_ceramic_atom": {"Al–Sr": {"least_angstrom": 3.05, "mean_angstrom": 3.21, "film_atoms": 8, "film_atoms_near_the_least": 8, "near_means_within_angstrom": 0.35}, "Al–O": {"least_angstrom": 1.92, "mean_angstrom": 3.04, "film_atoms": 8, "film_atoms_near_the_least": 2, "near_means_within_angstrom": 0.35}, "Al–Hf": {"least_angstrom": 4.04, "mean_angstrom": 4.8, "film_atoms": 8, "film_atoms_near_the_least": 2, "near_means_within_angstrom": 0.35}, "Ru–Sr": {"least_angstrom": 3.01, "mean_angstrom": 3.22, "film_atoms": 8, "film_atoms_near_the_least": 4, "near_means_within_angstrom": 0.35}, "Ru–O": {"least_angstrom": 2.28, "mean_angstrom": 2.96, "film_atoms": 8, "film_atoms_near_the_least": 4, "near_means_within_angstrom": 0.35}, "Ru–Hf": {"least_angstrom": 4.31, "mean_angstrom": 4.79, "film_atoms": 8, "film_atoms_near_the_least": 4, "near_means_within_angstrom": 0.35}}, "in_the_top_angstrom_of_a_cell_of_the_bare_face": "2 O and 2 Sr", "area_angstrom2": 99.8, "film_principal_strains": [0.025, -0.0291], "angle_as_laid_between_film_shortest_in_plane_bond_and_face_shortest_repeat_degrees": 33.8, "k_mesh": [5, 2, 1], "electron_barrier_with_HSE06_edges_eV": 2.36, "ceramic_HSE06_gap_on_its_mesh_eV": 5.88, "barrier_range_over_the_middle_atoms_eV": 0.62, "barrier_definition": "The bulk's HSE06 conduction edge, lined up on the electrostatic potential at the slab's middle atoms, less the slab's r²SCAN+rVV10 Fermi level. The range is the span of those atoms' line-ups. That span is between single sites of a thin, relaxed slab, and isn't the mean's error. In 173 test designs the innermost atoms alone moved the mean by at most about 0.25 eV.", "bulk_HSE06_and_r2SCAN_edges_seconds_on_16_CPUs": 79, "crystals": ["SrHfO₃ is indexed in Pnma, with a = 5.781 Å, b = 8.139 Å, c = 5.754 Å, as DFT relaxed it. It started from the Materials Project's entry mp-3378, which PET-MAD relaxed first.", "RuAl is indexed in Pm-3m, with a = 2.977 Å, as DFT relaxed it. It started from the Crystallography Open Database's entry 1527371, which PET-MAD relaxed first."], "structure_relaxed_by_PET_MAD": {"cell_angstrom": [[0.0, 5.781, 0.0], [-17.261, 0.0, 0.0], [0.0, 0.0, 26.204]], "elements": ["Sr", "Sr", "Sr", "Sr", "Sr", "Sr", "O", "O", "O", "O", "O", "O", "O", "O", "O", "O", "O", "O", "Hf", "Hf", "Hf", "Hf", "Hf", "Hf", "O", "O", "O", "O", "O", "O", "Sr", "Sr", "Sr", "Sr", "Sr", "Sr", "O", "O", "O", "O", "O", "O", "O", "O", "O", "O", "O", "O", "Hf", "Hf", "Hf", "Hf", "Hf", "Hf", "O", "O", "O", "O", "O", "O", "Al", "Al", "Al", "Al", "Al", "Al", "Al", "Al", "Ru", "Ru", "Ru", "Ru", "Ru", "Ru", "Ru", "Ru", "Al", "Al", "Al", "Al", "Al", "Al", "Al", "Al", "Ru", "Ru", "Ru", "Ru", "Ru", "Ru", "Ru", "Ru", "Al", "Al", "Al", "Al", "Al", "Al", "Al", "Al", "Ru", "Ru", "Ru", "Ru", "Ru", "Ru", "Ru", "Ru", "Al", "Al", "Al", "Al", "Al", "Al", "Al", "Al", "Ru", "Ru", "Ru", "Ru", "Ru", "Ru", "Ru", "Ru"], "positions_angstrom": [[-11.448, 0.11, 11.562], [-5.822, 0.108, 11.674], [-0.129, 0.079, 11.628], [-8.561, 2.996, 11.675], [-2.943, 3.0, 11.564], [-14.258, 2.974, 11.628], [-5.915, 2.681, 11.813], [-0.455, 2.639, 11.862], [-11.65, 3.149, 11.891], [-8.467, 5.571, 11.815], [-2.738, 6.041, 11.89], [-13.93, 5.532, 11.862], [-9.894, 1.642, 10.034], [-4.108, 1.668, 9.858], [-15.69, 1.533, 10.105], [-10.28, 4.558, 9.858], [-4.493, 4.532, 10.032], [-15.959, 4.422, 10.102], [-8.629, -0.011, 9.806], [-2.92, 0.037, 9.778], [-14.384, -0.043, 9.867], [-11.468, 2.926, 9.776], [-5.759, 2.879, 9.804], [-17.267, 2.846, 9.866], [-7.014, 1.249, 9.538], [-1.275, 1.26, 9.465], [-12.793, 1.316, 9.666], [-7.372, 4.141, 9.538], [-1.594, 4.206, 9.669], [-13.111, 4.154, 9.467], [-8.598, 2.738, 7.725], [-2.844, 2.738, 7.725], [-14.352, 2.738, 7.725], [-5.786, 5.629, 7.725], [-0.032, 5.629, 7.725], [-11.54, 5.629, 7.725], [-9.036, 0.087, 7.725], [-3.282, 0.087, 7.725], [-14.79, 0.087, 7.725], [-11.102, 2.977, 7.725], [-5.348, 2.977, 7.725], [-16.856, 2.977, 7.725], [-7.269, 4.258, 6.043], [-1.515, 4.258, 6.043], [-13.023, 4.258, 6.043], [-7.115, 1.368, 6.042], [-1.362, 1.368, 6.042], [-12.869, 1.368, 6.042], [-11.451, 2.867, 5.801], [-5.697, 2.867, 5.801], [-17.205, 2.867, 5.801], [-8.687, 5.758, 5.801], [-2.933, 5.758, 5.801], [-14.44, 5.758, 5.801], [-10.18, 4.439, 5.5], [-4.426, 4.439, 5.5], [-15.933, 4.439, 5.5], [-9.958, 1.549, 5.503], [-4.205, 1.549, 5.503], [-15.712, 1.549, 5.503], [-20.142, 6.41, 13.758], [-15.848, 6.623, 14.467], [-11.506, 6.525, 14.536], [-24.43, 6.594, 14.516], [-20.124, 9.416, 14.536], [-15.786, 9.514, 14.468], [-11.494, 9.3, 13.758], [-24.464, 9.484, 14.514], [-22.311, 8.076, 14.229], [-17.908, 8.131, 14.058], [-13.66, 8.017, 14.478], [-9.342, 7.983, 14.482], [-22.295, 5.091, 14.48], [-17.977, 5.128, 14.48], [-13.726, 5.24, 14.063], [-9.322, 5.186, 14.224], [-22.289, 6.618, 16.45], [-17.959, 6.631, 16.45], [-13.645, 6.538, 16.48], [-9.373, 6.532, 16.495], [-22.261, 9.423, 16.494], [-17.99, 9.429, 16.48], [-13.674, 9.521, 16.449], [-9.344, 9.51, 16.45], [-20.122, 7.956, 16.461], [-15.809, 8.045, 16.516], [-11.514, 8.062, 16.472], [-24.467, 8.029, 16.546], [-20.119, 5.171, 16.471], [-15.826, 5.154, 16.516], [-11.512, 5.066, 16.461], [-24.429, 5.139, 16.545], [-20.132, 6.574, 18.599], [-15.817, 6.574, 18.599], [-11.502, 6.574, 18.599], [-24.447, 6.574, 18.599], [-20.132, 9.465, 18.599], [-15.817, 9.465, 18.599], [-11.502, 9.465, 18.599], [-24.447, 9.465, 18.599], [-22.29, 8.02, 18.599], [-17.974, 8.02, 18.599], [-13.659, 8.02, 18.599], [-9.344, 8.02, 18.599], [-22.29, 5.129, 18.599], [-17.974, 5.129, 18.599], [-13.659, 5.129, 18.599], [-9.344, 5.129, 18.599], [-22.29, 6.574, 20.704], [-17.974, 6.574, 20.704], [-13.659, 6.574, 20.704], [-9.344, 6.574, 20.704], [-22.29, 9.465, 20.704], [-17.974, 9.465, 20.704], [-13.659, 9.465, 20.704], [-9.344, 9.465, 20.704], [-20.132, 8.02, 20.704], [-15.817, 8.02, 20.704], [-11.502, 8.02, 20.704], [-24.447, 8.02, 20.704], [-20.132, 5.129, 20.704], [-15.817, 5.129, 20.704], [-11.502, 5.129, 20.704], [-24.447, 5.129, 20.704]]}, "structure_relaxed_by_DFT": {"cell_angstrom": [[0.0, 5.781, 0.0], [-17.261, 0.0, 0.0], [0.0, 0.0, 26.204]], "elements": ["Sr", "Sr", "Sr", "Sr", "Sr", "Sr", "O", "O", "O", "O", "O", "O", "O", "O", "O", "O", "O", "O", "Hf", "Hf", "Hf", "Hf", "Hf", "Hf", "O", "O", "O", "O", "O", "O", "Sr", "Sr", "Sr", "Sr", "Sr", "Sr", "O", "O", "O", "O", "O", "O", "O", "O", "O", "O", "O", "O", "Hf", "Hf", "Hf", "Hf", "Hf", "Hf", "O", "O", "O", "O", "O", "O", "Al", "Al", "Al", "Al", "Al", "Al", "Al", "Al", "Ru", "Ru", "Ru", "Ru", "Ru", "Ru", "Ru", "Ru", "Al", "Al", "Al", "Al", "Al", "Al", "Al", "Al", "Ru", "Ru", "Ru", "Ru", "Ru", "Ru", "Ru", "Ru", "Al", "Al", "Al", "Al", "Al", "Al", "Al", "Al", "Ru", "Ru", "Ru", "Ru", "Ru", "Ru", "Ru", "Ru", "Al", "Al", "Al", "Al", "Al", "Al", "Al", "Al", "Ru", "Ru", "Ru", "Ru", "Ru", "Ru", "Ru", "Ru"], "positions_angstrom": [[-11.455, 0.094, 11.538], [-5.836, 0.089, 11.651], [-0.143, 0.086, 11.61], [-8.55, 2.979, 11.651], [-2.931, 2.985, 11.538], [-14.242, 2.977, 11.611], [-5.885, 2.657, 11.809], [-0.471, 2.625, 11.829], [-11.642, 3.186, 11.881], [-8.504, 5.545, 11.811], [-2.739, 6.076, 11.881], [-13.914, 5.516, 11.829], [-9.894, 1.641, 10.031], [-4.112, 1.665, 9.834], [-15.682, 1.542, 10.1], [-10.275, 4.557, 9.832], [-4.492, 4.531, 10.032], [-15.964, 4.433, 10.1], [-8.638, -0.013, 9.796], [-2.918, 0.038, 9.769], [-14.384, -0.041, 9.853], [-11.467, 2.929, 9.769], [-5.748, 2.878, 9.796], [-17.262, 2.85, 9.852], [-7.028, 1.262, 9.554], [-1.279, 1.266, 9.457], [-12.793, 1.319, 9.66], [-7.358, 4.154, 9.554], [-1.592, 4.21, 9.66], [-13.106, 4.156, 9.458], [-8.598, 2.738, 7.725], [-2.844, 2.738, 7.725], [-14.352, 2.738, 7.725], [-5.786, 5.629, 7.725], [-0.032, 5.629, 7.725], [-11.54, 5.629, 7.725], [-9.036, 0.087, 7.725], [-3.282, 0.087, 7.725], [-14.79, 0.087, 7.725], [-11.102, 2.977, 7.725], [-5.348, 2.977, 7.725], [-16.856, 2.977, 7.725], [-7.269, 4.258, 6.043], [-1.515, 4.258, 6.043], [-13.023, 4.258, 6.043], [-7.115, 1.368, 6.042], [-1.362, 1.368, 6.042], [-12.869, 1.368, 6.042], [-11.451, 2.867, 5.801], [-5.697, 2.867, 5.801], [-17.205, 2.867, 5.801], [-8.687, 5.758, 5.801], [-2.933, 5.758, 5.801], [-14.44, 5.758, 5.801], [-10.18, 4.439, 5.5], [-4.426, 4.439, 5.5], [-15.933, 4.439, 5.5], [-9.958, 1.549, 5.503], [-4.205, 1.549, 5.503], [-15.712, 1.549, 5.503], [-20.116, 6.435, 13.762], [-15.873, 6.615, 14.467], [-11.494, 6.523, 14.522], [-24.423, 6.606, 14.509], [-20.139, 9.414, 14.522], [-15.763, 9.505, 14.468], [-11.52, 9.326, 13.763], [-24.471, 9.496, 14.508], [-22.317, 8.098, 14.176], [-17.94, 8.142, 14.082], [-13.675, 7.997, 14.47], [-9.346, 8.012, 14.474], [-22.289, 5.12, 14.474], [-17.96, 5.106, 14.47], [-13.695, 5.251, 14.084], [-9.314, 5.209, 14.168], [-22.299, 6.631, 16.456], [-17.96, 6.633, 16.445], [-13.643, 6.541, 16.491], [-9.368, 6.54, 16.489], [-22.267, 9.431, 16.49], [-17.991, 9.431, 16.491], [-13.674, 9.524, 16.445], [-9.335, 9.522, 16.455], [-20.134, 7.962, 16.456], [-15.801, 8.041, 16.51], [-11.508, 8.071, 16.439], [-24.472, 8.037, 16.53], [-20.126, 5.18, 16.44], [-15.833, 5.151, 16.51], [-11.501, 5.071, 16.455], [-24.424, 5.146, 16.53], [-20.133, 6.58, 18.578], [-15.817, 6.58, 18.578], [-11.502, 6.58, 18.578], [-24.448, 6.58, 18.578], [-20.133, 9.47, 18.578], [-15.817, 9.47, 18.578], [-11.502, 9.47, 18.578], [-24.448, 9.47, 18.578], [-22.29, 8.025, 18.578], [-17.975, 8.025, 18.578], [-13.66, 8.025, 18.578], [-9.344, 8.025, 18.578], [-22.29, 5.135, 18.578], [-17.975, 5.135, 18.578], [-13.66, 5.135, 18.578], [-9.344, 5.135, 18.578], [-22.29, 6.58, 20.683], [-17.975, 6.58, 20.683], [-13.66, 6.58, 20.683], [-9.344, 6.58, 20.683], [-22.29, 9.47, 20.683], [-17.975, 9.47, 20.683], [-13.66, 9.47, 20.683], [-9.344, 9.47, 20.683], [-20.133, 8.025, 20.683], [-15.817, 8.025, 20.683], [-11.502, 8.025, 20.683], [-24.448, 8.025, 20.683], [-20.133, 5.135, 20.683], [-15.817, 5.135, 20.683], [-11.502, 5.135, 20.683], [-24.448, 5.135, 20.683]]}, "run_times": ["search of a film's placings with PET-MAD (124 atoms): 93 s on 16 vCPUs (AMD EPYC).", "r²SCAN+rVV10 relaxation of a slab, 5 runs (60 to 124 atoms): 78 to 1,271 s each on 16 vCPUs (AMD EPYC).", "r²SCAN+rVV10 levels of a slab (124 atoms): 119 s on 16 vCPUs (Intel Xeon)."]}